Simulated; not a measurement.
{"formula": "BaSr2AlO4F", "space_group": "I4/mcm", "property": "point defect", "of": {"defect": "Li on Sr's site"}, "method": {"name": "r²SCAN supercell at one k-point, searched from several starting structures in PBEsol, corrected for its size, and set against HSE06's band edges", "program": "VASP 6.6.1, with our DFT code for the band edges and the permittivity, and pydefect 0.10.1 for the correction", "known_error": "Twenty-four acceptors' levels were 0.26 eV from measured ones on average, and mostly too deep; formation energies were 0.5 eV off for Schottky and Frenkel pairs, nearly all in halides, and a like calculation of neutral oxygen vacancies was 0.8 eV off."}, "notes": ["Charges from +1 to −1 were calculated, in a supercell of 72 atoms whose images lie 9.8 Å apart. There, at one mean-value k-point, away from Γ, VASP relaxed six defect structures with PBEsol, and then, with r²SCAN, the best at each charge that the defect held. A relaxation stops, often at its first step in the second functional, once it is predicted to gain under 4 meV more in the first or 8 meV in the second, and that gain is counted. One that runs out of steps may have up to 50 meV left. The size correction (after Kumagai and Oba) uses a static permittivity of 12.2 to 13.9 by axis.", "The remaining notes are on the crystal's structure and ground state.", "The gap in r²SCAN is typically 20 to 30% too narrow, by our tests."], "caution": "Some of these results are doubtful; see the notes after them.", "structure": {"cell": {"a": 6.901, "c": 11.206}, "sites": [["Ba", "4a", 0, 0, 0.25], ["Sr", "8h", 0.1688, 0.6688, 0], ["Al", "4b", 0, 0.5, 0.25], ["O", "16l", 0.1385, 0.6385, 0.3535], ["F", "4c", 0, 0, 0]], "relaxed_in": "r²SCAN", "starting_structure": "a calculated one from the Materials Cloud three-dimensional crystals database, as copied in the data set Massive Atomic Diversity"}, "values": {"stable_charges": null, "transition_levels": null, "formation_energy_with_fermi_level_at_valence_band_top_eV": null, "formation_energy_with_fermi_level_in_mid_gap_eV": null}, "ground_state": {"method": "r²SCAN", "program": "our DFT code", "energy_above_hull_meV_per_atom": 0, "magnetic_order": "none"}, "notes_on_the_results": {"notes": ["The band edges are HSE06's, by our DFT code, 6.1 eV apart. Aligned by the mean electrostatic potential, HSE06's valence-band top lies 0.78 eV below r²SCAN's, and its conduction-band bottom 0.18 eV above r²SCAN's, whose gap is 5.16 eV with the supercell's settings. Unless it is said below, a deep level stays put while those edges move, so its depth changes by that edge's shift.", "The defect's levels aren't settled, since at a charge of +1 the whole cell rearranged. Started from the same rearrangement, the perfect supercell gains nothing that matters in PBEsol, so the rearrangement is the defect's own, and reaches too far for this cell.", "The study goes on without counting those runs of the defect, so none of the numbers below is settled. That leaves no calculated state at a charge of +1, though one there may be stable. It may lie far lower, so any formation energy below may be far too high, and any charge beyond those that were calculated is a guess. As the Fermi level rises through the gap, the defect's charge goes from 0 to −1. (0/−1) lies 1.04 eV above the valence-band top and 5.08 eV below the conduction-band bottom: its hole traps itself on a pair of O that were 2.70 Å apart. That comes from the closed shell's own orbital, counted from the band edge, which avoids the self-interaction that spreads such a carrier. This level moves with that edge, so HSE06's shift is no part of its depth.", "At a charge of −1, it has 2 O at 1.96 Å and 2 F at 2.34 to 2.49 Å, where Sr had 6 O at 2.50 to 2.69 Å and 2 F at 2.57 Å (of which 4 O are now 3.31 to 3.36 Å away), and lies 0.8 Å off the site. At a charge of 0 the defect has the trapped hole. It is shared by two O, which close from 2.70 to 2.40 Å and hold 45% of its orbital each.", "Formation energy, not settled: −0.45 eV with the Fermi level in mid-gap (1.57 eV at the valence-band top and −3.51 eV at the conduction-band bottom), under the conditions of growth that favour the defect most, with chemical potentials, counted from the elements at 0 K, of −2.47 eV for Li and −5.02 eV for Sr, in equilibrium with O₂ gas at 1000 K and 1 bar, solid Ba₃AlO₄F (structure by analogy), solid Li₅AlO₄ from the Materials Project, solid LiAlO₂ from the Materials Project and solid LiBaF₃ from the Materials Project. Where the energy is below zero, the defect would form until it had moved the Fermi level.", "At a charge of 0 the defect can capture an electron from the conduction-band bottom, which frees 5.08 eV. Its luminescence isn't settled, since its levels aren't, so these numbers are only for information. The atoms then move, by 2.6 amu^½ Å in mass-weighted distance, and give 1.26 eV to phonons, so the emission peaks at 3.82 eV. Of that relaxation, 0.39 eV is the correction for the cell's size, mostly for the ions' polarisation beyond it. The motion and its forces are only those within the cell. By the forces that set off that motion, the phonons' mean energy is 56 meV, and so the Huang–Rhys factor is 23. That makes the band 0.63 eV wide at half its height in the cold, and 0.70 eV at 300 K. The two states' parabolas cross 2.9 eV up, which is the classical barrier to capture without light. Any error in HSE06's gap passes into these energies.", "At a charge of +1 at least one starting structure didn't settle, or rearranged the whole cell, and is left out.", "These further numbers aren't settled. A state at a charge of +1 isn't counted, since the whole cell rearranged. If it is counted, then by r²SCAN's own states, at +1 and −1, without the trapped one, the uncounted state at a charge of +1 misses being stable by 0.59 eV.", "Places off the site weren't searched at a charge of −1, and so small an ion may lie lower at one. Only the nearest neighbours are listed, so longer bonds may be left out."]}, "run_times": {"this_property": ["Our DFT code, r²SCAN single point (18 atoms, 32 k-points): 8 s on 4 vCPUs (AMD EPYC).", "Our DFT code, HSE06 single point with band energies (18 atoms, 3×3×3 k-mesh, bands at 2 k-points): 40 s on 16 vCPUs (AMD EPYC).", "Our DFT code, r²SCAN single point with band energies (18 atoms, 75 k-points, bands at 4 k-points): 9 s on 4 vCPUs (AMD EPYC).", "Our DFT code, r²SCAN DFPT Γ-point phonons, permittivity and Born charges with their ground state (18 atoms, 32 k-points, further k-points of its own for the field's response): 32 s on 16 vCPUs (AMD EPYC).", "pydefect, finite-size charge corrections, 13 runs: 2 to 4 s each on 4 vCPUs (AMD EPYC), summing to 40 s.", "Its runs, timed or not, include those on the perfect crystal, and any on an element, but not those behind its hull of competing phases."]}}